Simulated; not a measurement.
{"formula": "C10H10B2N4", "space_group": "P2_1/m", "property": "effective masses", "method": {"name": "r²SCAN+rVV10 without spin–orbit coupling or phonons, as the bare bands' conductivity masses, averaged over each edge's carriers at 300 K", "program": "The DFT code and BoltzTraP2 26.3.1"}, "notes": ["A carrier's mass is the harmonic mean over directions.", "The distance to the next band is the least at one k-point, among the states within 0.1 eV of the edge.", "Values are capped at 50 mₑ. A heavier mass is only rough, and the interpolation's noise can make it far too light.", "Coordinates of k are in the reciprocal axes of the conventional cell.", "The remaining notes are on the crystal's structure and ground state.", "In a crystal of molecules, the gap in r²SCAN+rVV10 was typically 35 to 45% narrower than by G₀W₀ in our tests."], "structure": {"cell": {"a": 4.062, "b": 15.63, "c": 8.115, "beta": 93.68}, "sites": [["C", "4f", 0.0596, 0.1066, 0.2341], ["C", "4f", 0.1712, 0.0351, 0.2438], ["C", "4f", 0.3096, 0.5474, 0.2551], ["C", "4f", 0.3653, 0.5979, 0.3968], ["C", "4f", 0.4228, 0.5972, 0.1269], ["H", "2e", 0.0225, 0.25, 0.8774], ["H", "2e", 0.0816, 0.25, 0.5244], ["H", "2e", 0.4175, 0.25, 0.0411], ["H", "2e", 0.51, 0.25, 0.4116], ["H", "4f", 0.0397, 0.6695, 0.7736], ["H", "4f", 0.3104, 0.5856, 0.5228], ["H", "4f", 0.4228, 0.5845, -0.0036], ["B", "2e", 0.3188, 0.25, 0.8978], ["B", "2e", 0.3794, 0.25, 0.5405], ["N", "4f", 0.5037, 0.6712, 0.3543], ["N", "4f", 0.4615, 0.1708, 0.8106]], "relaxed_in": "r²SCAN+rVV10", "starting_structure": "a measured one from the Crystallography Open Database"}, "values": {"electron_mass_mₑ": 6.0, "electron_masses_by_direction_mₑ": {"along b": 3.1, "at 14° from the normal to the ab plane": 6.8, "at 14° from a": 38}, "electron_density_of_states_mass_mₑ": 8.5, "effective_density_of_conduction_states_at_300_K_per_cm3": 6.2e+20, "conduction_bottom_at": "Γ", "distance_to_the_next_conduction_band_eV": 0.0, "hole_mass_mₑ": 6.3, "hole_masses_by_direction_mₑ": {"along b": 3.2, "normal to the bc plane": 7.1, "along c": "over 50"}, "hole_density_of_states_mass_mₑ": 6.4, "effective_density_of_valence_states_at_300_K_per_cm3": 4.1e+20, "valence_top_at": "zone-boundary point k = (0.5, 0, −0.5)", "distance_to_the_next_valence_band_eV": 0.0}, "ground_state": {"method": "r²SCAN+rVV10", "program": "dft", "energy_above_hull_meV_per_atom": 495, "magnetic_order": "none"}, "notes_on_the_results": {"notes": ["Holes, whose edge lies at the zone-boundary point k = (0.5, 0, −0.5): 3.16 mₑ along b, 7.06 normal to the bc plane and 50 along c, with a harmonic mean of 6.28. Their density-of-states mass, with all bands and valleys, is 6.41 mₑ. At the edge's own wavevector, the next band lies 0.14 eV lower. Among the states within 0.1 eV of the edge, that vertical distance falls to zero.", "The remaining notes are on the crystal's structure and ground state.", "Its volume ends 9% smaller than in the measured structure from which it began. The calculation leaves out thermal and zero-point expansion."], "on_the_method": {"known_error": "We have no test on crystals of molecules or on bands as narrow as its electrons' and holes', whose masses depend strongly on the functional, and whose real carriers often hop as small polarons."}}, "run_times": {"this_property": ["r²SCAN+rVV10 single point with band energies, 7 runs (52 atoms, 16 k-points): from 14 s (bands at 1 k-point) to 61 s (bands at 280 k-points) on 16 vCPUs, summing to 4.3 min.", "BoltzTraP2, band interpolation and Boltzmann transport (52 atoms, 14 bands, 605 irreducible k-points): 20 s on 4 vCPUs (AMD EPYC).", "Together these used 70 vCPU-minutes."]}}